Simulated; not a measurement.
{"capacitor": "A film of polar (Pca2₁) HfO₂ (111), 10 cation planes thick, at the polar bulk's lattice, between Ru(0001) electrodes", "model": "It's a periodic stack at 0 K, which starts as one domain with abrupt, coherent interfaces, though the search may move their outermost anions. One slab of the electrode joins the film's top to the next image's bottom, which shorts the capacitor. The cell's area is 44.9 Å², each plane has 4 of the film's cations, and the electrodes are strained onto it. Unless a change is named, the film starts stoichiometric, with each face ending in a whole plane of O, one for each outermost cation. Its polar axis is at about 55° to its normal. Polarisation is counted from the cubic fluorite's, with every O kept between its two planes of cations.", "method": "Plane-wave PAW DFT in VASP 6.6.1 at 520 eV, with 4 irreducible k-points, Gaussian smearing of 0.15 eV and no spin. For each face the learned potential PET-MAD proposed structures, from a basin-hopping search of the registry and the outermost atoms' places, at one orientation of the electrode. Where it found several low ones, they were ranked by three DFT steps each, in a film of 4 cation planes whose middle was held as in the bulk. The whole stack's atoms and its third cell vector were then relaxed in r²SCAN+rVV10, with PET-MAD proposing the steps. Every other method is a single point on that structure. A barrier is the distance from the Fermi level to the film's band edge, extrapolated to its outermost cations along the straight line of the electrostatic potential at its middle's atoms, whose slope is the field. In a polar (001) fluorite that line is fitted with a tail from each face, which falls to 31% a plane, so its field is the one that the middle would have without the faces' distortions. r²SCAN+rVV10's edges are those of a crystal that repeats the film's middle, on a Γ-centred mesh and without spin–orbit coupling. Each other method's edges are those, moved by its difference from r²SCAN+rVV10 in the bulk. r²SCAN+rVV10, PBEsol, LDA and RPBE, whose gaps are too small, are each self-consistent in the whole stack. The values with HSE06's edges keep r²SCAN+rVV10's potential and Fermi level in the stack. The polarisation is the Berry phase of the crystal that repeats the middle, and the displacement field adds the electrons' response to the film's field, by PBEsol's optical permittivity. A layer's offset is null where it lacks a fifth or more of the bulk's anions. A contact is a pair within 1.2 times the sum of its covalent radii, and isn't a bond where anions lie between two metals.", "known_errors": "These ideal interfaces miss our marks against measured ones, which are rough, oxidised and full of defects. Our 52 barriers with HSE06's edges are a mean of 0.6 eV (28%) off, counting three that we couldn't calculate as wholly wrong, and their changes between electrodes 0.47 eV (94%), with 71% of signs right. In GaN the Fermi level always came out too near the valence band, by up to 1.2 eV. In our own tests, HSE06 in the whole stack differed from its edges alone by a mean of 0.15 eV, and by up to 0.7 (25%). An electrode twice as thick moved two stacks' barriers by up to 0.07 eV (3%), and Quantum ESPRESSO matched VASP's PBEsol barriers to a mean of 0.01 eV (under 1%). The barriers' changes on switching also miss our mark. Eight are a mean of 0.7 eV (130%) from measured ones, which is worse than guessing no change. SrRuO₃'s screening length on BaTiO₃ is 2.1 and 3.4 times two measured ones. An electrode twice as thick moved two stacks' changes by 0.05 eV (14 and 10%). Faces of nearly the same energy can have very different barriers, and the search can miss a lower one. Between HfO₂, Hf₀.₅Zr₀.₅O₂ and ZrO₂ on one electrode, beyond the usual shift between those films, 30% of the barriers differed by over 0.25 eV (14% of their mean), and the worst by 2.5 eV, which can reverse the change on switching. So such a difference may come from the face that was found, and not from the film or electrode.", "numerical_checks": "The relaxation took 5 DFT points, and left a largest force of 0.023 eV/Å. A single point with spin ended with no moment over 0.05 µB. A finer k-mesh moves PBEsol's barriers by up to 0.012 eV (0.3% of its gap), and the voltage across the film from 0.260 to 0.240 V (by 8%).", "the_film's_bulk": {"lattice": "stress-free", "atoms_in_its_cell": 12, "that_cell's_r²SCAN+rVV10_edges_A": [5.221, 5.012, 5.035], "angles_deg": [90.0, 90.0, 90.0], "gaps_eV": {"r²SCAN+rVV10": 4.95, "PBEsol": 4.36, "LDA": 4.28, "RPBE": 4.54, "TASK": 5.82, "HSE06": 6.12}, "the_polar_phase's_r²SCAN+rVV10_polarisation_across_the_film_uC_per_cm2": 32.0, "its_PBEsol_optical_permittivity": 5.09}, "the_electrodes": {"crystal": "hcp Ru", "face": "Ru(0001)", "r²SCAN+rVV10_bulk_a_b_c_A": [2.699, 2.699, 4.255], "principal_strains_to_fit_the_film_percent": [2.1, -0.5], "atomic_planes": 6, "atoms_in_its_first_plane": {"Ru": 7}}, "on_switching": {"about": "The downward state is the upward one inverted. Each polarity has its own lowest interfaces, so these include any change in their bonding or registry, which a real electrode may not follow. The effective screening length is ε₀ times the barrier's change over the displacement field's, and is negative where that bonding outweighs the imperfect screening.", "either_electrode": {"electron_barrier_with_the_polarisation_pointing_away_less_towards_it_eV": {"r²SCAN+rVV10": -0.3, "PBEsol": -0.26, "LDA": -0.24, "RPBE": -0.25, "the_methods_agree_in_sign": "yes", "PBEsol_on_a_finer_k-mesh": -0.24}, "r²SCAN+rVV10_effective_screening_length_A": -0.039}}, "polarised_upwards": {"outcome": "It stays polar, with 105% of the bulk's polarisation across its middle.", "between_the_outermost_cation_planes_A": 26.43, "barriers_at_the_bottom_and_top_eV": {"HSE06's edges on r²SCAN+rVV10's line-up": {"for_electrons": [2.48, 2.79], "for_holes": [3.63, 3.33]}, "r²SCAN+rVV10": {"for_electrons": [2.06, 2.36], "for_holes": [2.89, 2.59]}, "PBEsol": {"for_electrons": [1.79, 2.05], "for_holes": [2.57, 2.31]}, "LDA": {"for_electrons": [1.73, 1.96], "for_holes": [2.55, 2.32]}, "RPBE": {"for_electrons": [1.93, 2.18], "for_holes": [2.62, 2.36]}, "PBEsol_on_a_finer_k-mesh": {"for_electrons": [1.81, 2.05], "for_holes": [2.56, 2.32]}}, "upward_field_in_the_film_MV_per_cm": {"r²SCAN+rVV10": 1.1, "PBEsol": 1.0, "LDA": 0.9, "RPBE": 1.0}, "r²SCAN+rVV10_in_the_middle": {"upward_polarisation_of_its_structure_at_no_field_uC_per_cm2": 33.5, "upward_displacement_field_uC_per_cm2": 34.0, "strain_across_the_film_percent": 0.0}, "r²SCAN+rVV10_cation_planes_from_the_bottom": {"height_A": [0.0, 2.95, 5.89, 8.82, 11.76, 14.7, 17.64, 20.57, 23.51, 26.43], "cations'_offset_above_their_layer's_anions_A": [0.15, 0.18, 0.17, 0.17, 0.17, 0.17, 0.17, 0.18, 0.17, 0.22], "that_offset_in_the_bulk_A": [0.17, 0.17, 0.17, 0.17, 0.17, 0.17, 0.17, 0.17, 0.17, 0.17], "states_at_the_Fermi_level_per_eV_and_cation": [0.11, 0.0054, 0.00026, 1.9e-05, 8.7e-07, 7.7e-07, 1.4e-05, 0.0003, 0.0062, 0.13], "nearest_phase_of_each_layer": ["polar upwards", "polar upwards", "polar upwards", "polar upwards", "polar upwards", "polar upwards", "polar upwards", "polar upwards", "polar upwards", "polar upwards, but distorted"], "cations'_mean_Bader_charge_e": [2.57, 2.66, 2.66, 2.66, 2.66, 2.66, 2.66, 2.66, 2.66, 2.52]}, "r²SCAN+rVV10_interfaces": {"bottom": {"outermost_cations_to_the_electrode's_first_plane_A": 2.9, "that_plane's_buckling_A": 0.14, "outermost_non-metals'_heights_beyond_those_cations_A": {"O": [0.72, 0.77, 0.85, 0.98]}, "contacts_from_the_film_to_the_electrode": [{"pair": "O–Ru", "per_nm2": 11.1, "shortest_and_mean_A": [1.98, 2.21]}, {"pair": "Hf–Ru", "per_nm2": 33.4, "shortest_and_mean_A": [2.97, 3.44]}], "Bader_charge_of_the_electrode's_nearer_half_e_per_nm2": 1.28, "outermost_non-metals'_mean_Bader_charges_e": {"O": -1.24}, "search": "Of 192 structures relaxed on PET-MAD, no other was distinct and low enough to try in DFT."}, "top": {"outermost_cations_to_the_electrode's_first_plane_A": 2.8, "that_plane's_buckling_A": 0.16, "outermost_non-metals'_heights_beyond_those_cations_A": {"O": [-0.27, 0.63, 0.74, 0.79]}, "contacts_from_the_film_to_the_electrode": [{"pair": "O–Ru", "per_nm2": 6.7, "shortest_and_mean_A": [2.05, 2.1]}, {"pair": "Hf–Ru", "per_nm2": 31.2, "shortest_and_mean_A": [2.97, 3.35]}], "Bader_charge_of_the_electrode's_nearer_half_e_per_nm2": -0.77, "outermost_non-metals'_mean_Bader_charges_e": {"O": -1.27}, "search": "PET-MAD relaxed 192 structures, and DFT tried 4. In J/m² over the chosen one they had 0.00, 0.03, 0.13, 0.07 in r²SCAN+rVV10, roughly, and 0.00, 0.01, 0.10, 0.20 on PET-MAD."}}, "r²SCAN+rVV10_structure": {"formula": "O80Hf40Ru42", "cell_A": [[-3.471, 6.199, 0.0], [-7.237, 0.0, 0.0], [-2.076, 0.925, 42.579]], "only_these_atoms_are_printed": "those from 0.7 Å inside the outermost cations' planes to 3.7 Å outside", "atoms_x_y_z_A": "Ru -5.75 2.93 -2.96; Ru -7.78 4.68 -2.95; Ru -3.75 1.14 -2.93; Ru -6.27 0.36 -2.91; Ru -1.14 1.99 -2.89; Ru -3.22 3.81 -2.84; Ru -5.27 5.56 -2.82; O -7.77 4.44 -0.98; O -1.04 1.60 -0.85; O -5.56 1.06 -0.77; O -3.25 4.15 -0.72; O -5.42 5.29 -0.38; Hf -3.48 6.15 -0.11; Hf -5.12 3.16 -0.06; Hf -7.28 6.16 -0.02; Hf -8.86 3.20 0.19; O -3.46 1.97 0.52; O -4.67 1.52 25.88; O -4.50 5.73 26.16; Hf -6.37 0.28 26.31; Hf -2.89 0.31 26.40; Hf -4.19 3.53 26.48; Hf -8.00 3.59 26.52; O -2.41 2.34 27.06; O -6.08 3.85 27.17; O -8.13 5.61 27.22; Ru -1.78 2.62 29.13; Ru -6.24 3.58 29.20; Ru -6.92 0.91 29.22; Ru -3.71 4.51 29.24; Ru -8.35 5.41 29.24; Ru -4.29 1.81 29.27; Ru -2.21 0.05 29.29"}}, "run_times": ["r²SCAN+rVV10 relaxation of the film's bulk crystal in VASP (12 atoms): 676 s on 32 vCPUs (AMD EPYC).", "r²SCAN+rVV10, PBEsol, LDA, RPBE, TASK band edges of the film's bulk crystal in VASP (12 atoms): 71 s on 32 vCPUs (AMD EPYC).", "HSE06 band edges of the film's bulk crystal in VASP (12 atoms): 1,942 s on 32 vCPUs (AMD EPYC).", "r²SCAN+rVV10 Berry phases and PBEsol optical permittivity of the film's bulk crystal in VASP (12 atoms): 841 s on 32 vCPUs (AMD EPYC).", "r²SCAN+rVV10 relaxation of an electrode's bulk crystal in VASP (2 atoms): 217 s on 16 vCPUs (AMD EPYC).", "search for an interface's structure with the learned potential PET-MAD, 2 runs (78 atoms): 423 to 440 s each on 32 vCPUs (AMD EPYC).", "first relaxation of a capacitor with the learned potential PET-MAD, 5 runs (90 to 162 atoms): 12 to 22 s each on 8 vCPUs (AMD EPYC, Intel Xeon).", "r²SCAN+rVV10 relaxation of a capacitor in VASP, with steps from PET-MAD, 5 runs (90 to 162 atoms): 1,089 to 7,599 s each on 32 vCPUs (AMD EPYC, Intel Xeon).", "r²SCAN+rVV10 single point of a capacitor in VASP, with Bader charges by critic2 (162 atoms): 2,340 s on 32 vCPUs (AMD EPYC).", "PBEsol, LDA, RPBE single points of a capacitor in VASP (162 atoms): 4,346 s on 32 vCPUs (AMD EPYC).", "PBEsol single point of a capacitor in VASP (162 atoms): 2,977 s on 32 vCPUs (AMD EPYC).", "r²SCAN+rVV10 single point of a capacitor with spin in VASP (162 atoms): 9,600 s on 32 vCPUs (Intel Xeon).", "single points of a capacitor in VASP, with no result: 4,708 s on 32 vCPUs (AMD EPYC).", "r²SCAN+rVV10 band edges and Berry phase of a crystal that repeats the film's middle in VASP (12 atoms): 104 s on 32 vCPUs (Intel Xeon)."]}